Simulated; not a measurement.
{"formula": "FeRuIrAl", "space_group": "F-43m", "property": "Mössbauer parameters", "of": {"nucleus": "193Ir"}, "method": {"name": "r²SCAN", "program": "dft", "known_error": "In our tests its isomer shifts missed 7 measured ones by 0.12 mm/s on average, of a range of 2.5, but none was in an alloy."}, "notes": ["The parameters are for atoms at rest. They are calculated with harder PAW data than usual. Velocities are for the γ ray of 73 keV.", "The hyperfine field rests on the calculated magnetic order, leaves out its orbital and dipolar parts, which can be as large, and isn't given as a value. It has hardly been tested at this nucleus, and may be several times off.", "The isomer shift is against Ir metal, from the density at the nucleus by a straight line that is fitted to the measured shifts of 7 sites. So few sites make the known error itself unsure, and five of them are complex ions, which we calculated in salts of our own choice.", "The values leave out spin–orbit coupling.", "The remaining notes are on the crystal's structure and ground state.", "r²SCAN puts the magnetic metals Cr, Fe and Co too low in energy beside many of their compounds, so one that has been made can seem unstable, most of all where that element is among its competing phases.", "r²SCAN can give a metal moments that are too large, or that the real one lacks, and can choose the wrong order."], "values": {"sites": {"Ir": {"isomer_shift_mm_per_s": -0.06, "quadrupole_splitting_mm_per_s": 0, "contact_hyperfine_field_T": null}}}, "structure": {"cell": {"a": 5.971}, "sites": [["Fe", "4a", 0, 0, 0], ["Ru", "4c", 0.25, 0.25, 0.25], ["Ir", "4d", 0.75, 0.75, 0.75], ["Al", "4b", 0.5, 0.5, 0.5]], "relaxed_in": "r²SCAN", "starting_structure": "a calculated one from the Alexandria database"}, "ground_state": {"method": "r²SCAN", "program": "dft", "energy_above_hull_meV_per_atom": 8, "magnetic_order": "ferromagnetic"}, "notes_on_the_results": {"notes": ["At Ir the calculation gives a contact hyperfine field of −95.6 T, counted as positive along the crystal's net spin moment.", "By Löwdin's projections, Ir's d orbitals hold 8.14 electrons. These counts move charge from anions to cations, so they compare only between sites with like neighbours, and to about 0.03 electron."]}, "run_times": {"this_property": ["r²SCAN single point with electric field gradients (4 atoms, 27×27×27 k-mesh, spin-polarised, 800 eV cutoff): 80 s on 16 vCPUs (Intel Xeon).", "r²SCAN single point with electric field gradients (4 atoms, 19×19×19 k-mesh, spin-polarised, 800 eV cutoff): 82 s on 4 vCPUs (AMD EPYC).", "r²SCAN single point (4 atoms, 16×16×16 k-mesh, spin-polarised): 25 s on 4 vCPUs (AMD EPYC).", "Together these used 28 vCPU-minutes."]}}